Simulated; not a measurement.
{"formula": "HfMo2O8", "space_group": "C2/c", "property": "point defect", "of": {"defect": "interstitial Hf"}, "method": {"name": "r²SCAN supercell at one k-point, searched from several starting structures in PBEsol, corrected for its size, and set against HSE06's band edges", "program": "VASP 6.6.1, with our DFT code for the band edges and the permittivity, and pydefect 0.10.1 for the correction", "known_error": "This sort of defect wasn't checked systematically, but donors' levels deeper than 0.1 eV were 0.4 eV from measured ones on average, and anion vacancies' 0.6 eV; formation energies were 0.5 eV off for Schottky and Frenkel pairs, nearly all in halides, and a like calculation of neutral oxygen vacancies was 0.8 eV off."}, "notes": ["Charges from +4 to −2 were calculated, in a supercell of 88 atoms whose images lie 10.8 Å apart. There, at one mean-value k-point, away from Γ, VASP relaxed 22 defect structures with PBEsol, and then, with r²SCAN, the best at each charge that the defect held. A relaxation stops, often at its first step in the second functional, once it is predicted to gain under 4 meV more in the first or 8 meV in the second, and that gain is counted. One that runs out of steps may have up to 50 meV left. The size correction (after Kumagai and Oba) uses a static permittivity of 10.8 to 15.3 by axis.", "The remaining notes are on the crystal's structure and ground state.", "In a wide-gap oxide of Ti, V, Nb, Ta, Mo or W, the gap in r²SCAN is typically 0 to 15% below the measured edge of absorption, by our tests."], "caution": "Some of these results are doubtful; see the notes after them.", "values": {"host_band_gap_eV": 4.38, "stable_charges": [4, 3, 2, 1, 0, -1, -2], "transition_levels": [{"charges": "+4/+3", "above_valence_band_eV": 2.7, "below_conduction_band_eV": 1.67}, {"charges": "+3/+2", "above_valence_band_eV": 2.74, "below_conduction_band_eV": 1.64}, {"charges": "+2/+1", "above_valence_band_eV": 3.22, "below_conduction_band_eV": 1.16}, {"charges": "+1/0", "above_valence_band_eV": 3.48, "below_conduction_band_eV": 0.9}, {"charges": "0/-1", "above_valence_band_eV": 3.9, "below_conduction_band_eV": 0.48}, {"charges": "-1/-2", "above_valence_band_eV": 4.13, "below_conduction_band_eV": 0.25}], "formation_energy_with_fermi_level_at_valence_band_top_eV": {"+4": -8.51, "+3": -5.8, "+2": -3.07, "+1": 0.15, "0": 3.63, "-1": 7.53, "-2": 11.65}, "formation_energy_with_fermi_level_in_mid_gap_eV": 0.25, "growth_for_these_energies": {"favours_the_defect": "most", "chemical_potentials_from_elements_at_0_K_eV": {"Hf": -8.36}, "in_equilibrium_with": ["solid HfO₂ from the Materials Project", "solid Mo₉O₂₆ from the Materials Project"]}, "opposite_growth": {"chemical_potentials_from_elements_at_0_K_eV": {"Hf": -9.27}, "in_equilibrium_with": ["O₂ gas at 1000 K and 1 bar", "solid MoO₃ from the Materials Project"], "adds_to_formation_energy_eV": 0.92}, "unpaired_electrons": {"+4": 0, "+3": 1, "+2": 2, "+1": 3, "0": 2, "-1": 5, "-2": 4}, "capture_of_a_carrier": {"charge_before": 3, "captures": "hole", "zero_phonon_line_eV": 2.7, "relaxation_energy_eV": 0.55, "mean_phonon_energy_meV": 79, "huang_rhys_factor": 7.0, "classical_barrier_to_nonradiative_capture_eV": 2.11, "emission_peak_if_radiative_eV": 2.15, "emission_width_at_300_K_eV": 0.51}}, "structure": {"cell": {"a": 11.453, "b": 7.882, "c": 7.444, "beta": 122.28}, "sites": [["Hf", "4e", 0, 0.0192, 0.25], ["Mo", "8f", 0.2179, 0.278, 0.7577], ["O", "8f", 0.0931, 0.1127, 0.58], ["O", "8f", 0.1333, 0.4629, 0.6639], ["O", "8f", 0.1451, 0.2034, 0.2873], ["O", "8f", 0.1534, 0.1644, 0.9381]], "relaxed_in": "r²SCAN", "starting_structure": "a calculated one from the Materials Project"}, "ground_state": {"method": "r²SCAN", "program": "our DFT code", "energy_above_hull_meV_per_atom": 0, "magnetic_order": "none"}, "notes_on_the_results": {"notes": ["Aligned by the mean electrostatic potential, HSE06's valence-band top lies 0.68 eV below r²SCAN's, and its conduction-band bottom 0.38 eV above r²SCAN's, whose gap is 3.31 eV with the supercell's settings. These values leave out spin–orbit coupling, which hardly changes the ground state's gap. Unless it is said below, a deep level stays put while those edges move, so its depth changes by that edge's shift.", "At a charge of +4, it has 6 O at 2.01 to 2.12 Å. At a charge of +3, with one unpaired electron and 71% of the atoms' spin on two Mo, it has 6 O at 1.99 to 2.15 Å. At a charge of +2, with two unpaired electrons and 73% of the atoms' spin on two Mo, it has 6 O at 1.91 to 2.23 Å. At a charge of +1, with three unpaired electrons and 73% of the atoms' spin on three Mo, it has 6 O at 1.93 to 2.21 Å. At a charge of 0, with two unpaired electrons and 78% of the atoms' spin on four Mo, it has 6 O at 1.96 to 2.19 Å.", "From its element at 0 K, whatever else that would form, it costs 8.36 eV less.", "At a charge of +3 the defect can capture a hole from the valence-band top, which frees 2.70 eV. The atoms then move, by 1.5 amu^½ Å in mass-weighted distance, and give 0.55 eV to phonons, so the emission peaks at 2.15 eV. Of that relaxation, 0.25 eV is the correction for the cell's size, mostly for the ions' polarisation beyond it. The motion and its forces are only those within the cell. By the forces that set off that motion, the phonons' mean energy is 79 meV, and so the Huang–Rhys factor is 7.0. That makes the band 0.49 eV wide at half its height in the cold, and 0.51 eV at 300 K. The two states' parabolas cross 2.1 eV up, which is the classical barrier to capture without light. Any error in HSE06's gap passes into these energies. Stiff modes rule the phonons' mean energy, so the Huang–Rhys factor is a lower bound. The hole is taken from its band's edge, though by this method it first traps itself in this crystal, by 0.54 eV, which would lower the zero-phonon line by as much. In our tests in GaN, this method's emission peaks were 0.15 to 0.9 eV too low.", "Where Hf has a partly filled d or f shell, its levels are less sure, since r²SCAN misplaces such a shell. That near the conduction-band bottom, and at so high a charge, (−1/−2) may not lie in the gap at all, given the error of the correction for the cell's size.", "O₂ is taken as no richer than at 1000 K and 1 bar, and all else is at 0 K. With the Fermi level less than 2.13 eV above the valence-band top its energy is below zero, so it would form until it had pushed the Fermi level back.", "The size correction reaches 2.7 eV, so the energy at a charge of +4 and +3 is less sure. The level (−1/−2) lies inside r²SCAN's own conduction band, and would leave the gap if it moved with that edge to HSE06's. By this method, the last electron at a charge of −1 and −2 is bound hardly more deeply, if at all, than one that traps itself in the perfect crystal, which gains 0.57 eV with its self-interaction avoided. So it may belong or pass to the host, and those charges may not be stable. The charges +3 and −1 are stable by 0.11 eV at most, which is within this method's error, so they may not all be stable. Its structure at a charge of −1 and −2 isn't described here, and may differ by bonds that are broken or made. Each charge's spin was chosen in PBEsol, at a k-point that splits degenerate levels, so a higher one may be the true one. Only its likeliest places were calculated, so a lower one may have been missed. Only the nearest neighbours are listed, so longer bonds may be left out. In such a compound of Mo, HSE06's gap may be too wide as well as too narrow, and the levels' depths err with it. The edges' error also passes into the formation energies of charged states, and of those with a shallow or localised carrier.", "Another form of this crystal is 3 meV per atom lower, so this one may be unstable to a distortion that this supercell can't hold."]}, "run_times": {"this_property": ["Our DFT code, r²SCAN single point (22 atoms, 36 k-points): 14 s on 4 vCPUs (AMD EPYC).", "Our DFT code, HSE06 single point with band energies (22 atoms, 3×3×3 k-mesh, bands at 3 k-points): 88 s on 16 vCPUs (AMD EPYC).", "Our DFT code, r²SCAN single point with band energies (22 atoms, 75 k-points, bands at 4 k-points): 17 s on 4 vCPUs (AMD EPYC).", "Our DFT code, r²SCAN DFPT Γ-point phonons, permittivity and Born charges with their ground state (22 atoms, 36 k-points, further k-points of its own for the field's response): 57 s on 16 vCPUs (AMD EPYC).", "pydefect, finite-size charge corrections, 26 runs: 2 to 5 s each on 4 vCPUs, summing to 71 s.", "Its runs, timed or not, include those on the perfect crystal, and any on an element, but not those behind its hull of competing phases."]}}